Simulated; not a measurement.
{"material": "amorphous SiO₂/largely crystalline HfO₂ with an oxide layer of 50% La and 50% Pr", "family": "dipole layers between amorphous silica and largely crystalline hafnia", "design": {"dopant": "Pr", "codopant": "La", "share": 50}, "added_cations_1e14_per_cm2": {"La": 3.63, "Pr": 3.63}, "method": "Learned potentials made this structure. NEP89 quenched the two films, and PET-MAD relaxed them, and then, with every mass set to 25 u, melted the middle of the stack at 5000 K, held it at 3200 K for 4.5 ps, cooled it to 1400 K in 9 ps and then to 100 K, and relaxed it. r²SCAN in our DFT code at 500 eV (PAW, Γ point, dipole correction) then relaxed it for up to 12 steps, towards 0.12 eV/Å. Atoms tagged 0 stayed where the potentials put them, and those tagged 2 moved as one body. The undoped stacks' and crystalline oxides' values were calculated beforehand in our DFT code, with the same PAW files. A threshold shift is the vacuum step of a blank, which is the same stack with a layer of HfO₂, less this stack's. The learned potential is poor for open 4f shells, so it melted La in place of Pr, and only the DFT relaxation tells the two apart. There Pr is trivalent, with its 4f electrons held in the core, so their levels are left out of the gap.", "check_against_measurements": "This method missed its check: for six elements, differences between mean shifts were 0.32 V off, where 0.25 was allowed and predicting no change gives 0.44. That supports a large change's direction, and not its size. The other quantities are unchecked. No measured shift was compared for Pr.", "limits": "There is no silicon channel, gate metal or fixed charge, and the layer was put at the interface by hand. The potentials have no explicit long-range electrostatics. PET-MAD's energies favour large dipoles more than r²SCAN's do, so it probably exaggerates differences between layers. The slab's free faces can set its gap. The melt's height is fixed by an assumed volume for each oxide, which the added thickness mostly repeats.", "note": "This is one small glass. Its step scatters from glass to glass by 0.6 to 1.2 V, depending on the layer, so only the mean of many is a prediction. A state's shares are as our DFT code divides it among the atoms, and another division would give other shares.", "caution": "Some of these results are doubtful; see the notes after them.", "zero_of_the_shifts": "The blank only adds HfO₂ to HfO₂, which should shift nothing, yet its vacuum step lies 0.26 ± 0.05 V from that of the stack with no layer, for an unknown cause. So the zero of these shifts is unsure by about that much, and those from the blank were mostly more negative than the measured ones.", "threshold_shift_of_all_cells_V": {"mean": -0.665, "standard_error": 0.074, "cells": 126, "mean_from_the_stack_with_no_layer": -0.4}, "r2SCAN": {"vacuum_step_hafnia_less_silica_eV": -1.248, "slab_gap_eV": 4.388, "highest_filled_state_shares": {"O": 0.93, "Si": 0.0, "Hf": 0.03, "Pr": 0.01, "La": 0.04}, "lowest_empty_state_shares": {"O": 0.4, "Si": 0.0, "Hf": 0.6, "Pr": 0.0, "La": 0.0}, "threshold_shift_V": -0.396, "largest_force_left_eV_per_angstrom": 0.08, "dopants": {"La": {"effective_coordination_number": 5.21, "oxygen_bond_angstrom": 2.42, "share_of_its_oxygens_on_Si": 0.11, "share_of_its_oxygens_on_Hf": 0.78}, "Pr": {"effective_coordination_number": 5.18, "oxygen_bond_angstrom": 2.396, "share_of_its_oxygens_on_Si": 0.47, "share_of_its_oxygens_on_Hf": 0.47}}, "Si_O_Si_bridges": 44, "oxygens_on_one_Si": 8, "O_O_bonds": 0}, "structure_from_the_learned_potentials": {"cell_angstrom": [10.5, 10.5, 30.0], "elements": "O O O O O O Si Si Si O O O Si O Si Si Si Si O O O O O Si O O O Si O O Si O O O Si O O O Si O O Si O O O O O Si Si O Si O O O O O Si O O Si O Si O Si Si Si O O Si O O O O Hf Hf O Hf Hf O O Hf O O O Hf O O O O O O O Hf O Hf O O O O O Hf Hf O O O Hf Hf Hf O Hf O Hf O O O Hf O Hf O O O O O Hf O O O O O Hf O O Hf O Hf O O O Hf O O Hf Hf O O O O Pr O O O Pr O La O Pr O La La O O O Pr La", "tags": "11001100000011010001100001110101101101101100000100001011100001010101011112222112122221212122212121222122211211112112121221211112221211111111221211111111111111111111", "positions_angstrom": [[0.409, 6.244, 15.208], [3.45, 5.984, 11.11], [2.245, 6.961, 6.206], [9.739, 0.756, 5.419], [2.696, 8.324, 12.145], [6.425, 0.055, 10.79], [4.377, 3.445, 6.987], [8.325, 4.834, 6.768], [2.793, 5.748, 7.134], [3.972, 4.904, 6.355], [1.731, 2.239, 9.057], [9.006, 8.667, 5.747], [3.837, 9.322, 11.499], [7.137, 0.392, 13.341], [6.05, 4.673, 8.995], [7.342, 9.968, 12.044], [5.438, 9.182, 6.824], [8.047, 7.608, 6.544], [8.058, 1.578, 7.19], [2.24, 2.275, 11.724], [4.518, 8.183, 10.508], [2.16, 9.079, 7.956], [0.265, 2.458, 6.996], [9.608, 6.411, 8.778], [4.755, 3.789, 8.548], [6.746, 3.923, 10.24], [6.847, 5.884, 12.009], [10.36, 10.36, 11.282], [3.973, 8.956, 6.148], [1.281, 3.918, 14.441], [6.451, 1.424, 7.068], [6.204, 3.42, 12.766], [2.545, 6.102, 13.652], [10.213, 9.863, 7.626], [9.967, 4.909, 11.384], [0.502, 3.956, 10.602], [1.187, 9.284, 5.549], [5.627, 6.138, 9.478], [3.37, 6.858, 12.51], [9.506, 5.06, 7.88], [9.449, 6.042, 10.332], [1.088, 5.457, 13.965], [5.422, 9.258, 8.467], [1.712, 4.614, 7.606], [3.032, 2.526, 6.874], [6.487, 8.022, 6.417], [5.645, 2.652, 6.356], [4.178, 6.729, 9.835], [9.346, 2.083, 6.33], [3.34, 6.514, 8.447], [2.411, 8.58, 6.421], [6.914, 4.845, 7.614], [3.466, 1.437, 18.726], [8.411, 7.38, 8.153], [0.577, 9.475, 10.096], [10.411, 1.42, 10.782], [1.136, 2.461, 10.564], [0.404, 7.352, 8.55], [8.251, 6.157, 5.831], [1.647, 2.975, 7.628], [6.047, 0.08, 6.264], [6.456, 7.072, 13.027], [5.942, 1.275, 8.601], [7.114, 4.31, 11.815], [10.173, 9.781, 6.005], [5.448, 10.492, 9.504], [8.738, 3.546, 5.846], [3.974, 0.071, 10.328], [0.667, 8.96, 8.57], [4.822, 7.102, 13.17], [0.551, 10.28, 12.718], [4.361, 10.134, 12.814], [5.761, 9.415, 16.049], [2.034, 4.392, 23.048], [9.031, 4.386, 23.054], [0.282, 0.251, 22.757], [0.288, 6.976, 24.15], [8.836, 5.368, 19.216], [3.721, 1.895, 14.198], [7.286, 5.501, 22.77], [1.978, 0.254, 19.293], [7.286, 0.252, 22.764], [5.537, 5.832, 24.581], [0.267, 2.972, 22.566], [3.784, 1.723, 24.15], [8.914, 5.819, 17.301], [2.033, 0.583, 24.567], [6.944, 6.589, 19.263], [5.531, 3.02, 24.534], [2.007, 6.853, 20.738], [2.043, 8.276, 24.513], [3.802, 8.225, 22.561], [0.279, 1.724, 24.149], [2.032, 4.104, 20.789], [3.792, 6.978, 24.149], [2.076, 4.653, 17.182], [9.038, 8.273, 24.527], [7.321, 3.976, 18.935], [2.038, 5.836, 24.573], [2.026, 3.022, 24.516], [5.538, 9.637, 23.045], [2.122, 5.373, 19.112], [9.034, 0.578, 24.574], [3.787, 0.252, 22.755], [5.542, 8.274, 24.524], [0.248, 2.8, 20.43], [7.228, 2.767, 20.529], [5.537, 4.387, 23.057], [5.478, 5.123, 16.965], [3.799, 2.645, 20.405], [1.975, 9.414, 20.91], [4.362, 0.032, 14.998], [5.529, 0.577, 24.572], [0.33, 9.428, 18.759], [1.996, 1.598, 20.809], [7.282, 1.724, 24.156], [5.542, 8.94, 20.789], [9.033, 9.637, 23.047], [5.048, 1.438, 16.356], [9.041, 5.83, 24.578], [3.792, 2.973, 22.568], [0.115, 4.271, 18.994], [3.79, 5.5, 22.765], [7.444, 8.175, 20.434], [8.903, 1.604, 20.462], [5.63, 1.594, 20.272], [5.53, 4.146, 20.909], [9.025, 3.021, 24.532], [7.28, 2.97, 22.571], [2.036, 9.642, 23.041], [9.096, 9.433, 20.863], [0.284, 5.498, 22.764], [3.648, 8.112, 20.402], [2.551, 10.094, 15.528], [0.393, 7.996, 20.325], [9.003, 4.103, 20.966], [7.133, 6.882, 14.453], [9.179, 6.905, 20.468], [5.525, 5.15, 18.914], [7.576, 9.211, 18.765], [0.282, 8.223, 22.564], [7.29, 6.978, 24.156], [9.12, 0.176, 19.032], [7.292, 8.222, 22.566], [8.818, 9.912, 11.401], [9.147, 9.035, 16.191], [8.717, 4.056, 11.954], [10.432, 4.082, 16.465], [7.887, 1.077, 17.786], [3.416, 9.29, 18.809], [10.0, 1.906, 15.456], [4.585, 2.026, 12.084], [0.202, 5.626, 12.619], [7.263, 7.457, 16.542], [0.341, 1.469, 18.816], [1.318, 1.441, 14.015], [3.865, 3.943, 18.869], [3.963, 3.531, 16.29], [8.16, 0.571, 15.48], [4.009, 6.507, 19.232], [0.812, 6.889, 18.546], [6.886, 8.45, 12.308], [0.672, 8.187, 16.514], [5.495, 0.136, 18.241]]}, "structure_after_r2SCAN": {"cell_angstrom": [10.5, 10.5, 30.0], "elements": "O O O O O O Si Si Si O O O Si O Si Si Si Si O O O O O Si O O O Si O O Si O O O Si O O O Si O O Si O O O O O Si Si O Si O O O O O Si O O Si O Si O Si Si Si O O Si O O O O Hf Hf O Hf Hf O O Hf O O O Hf O O O O O O O Hf O Hf O O O O O Hf Hf O O O Hf Hf Hf O Hf O Hf O O O Hf O Hf O O O O O Hf O O O O O Hf O O Hf O Hf O O O Hf O O Hf Hf O O O O Pr O O O Pr O La O Pr O La La O O O Pr La", "tags": "11001100000011010001100001110101101101101100000100001011100001010101011112222112122221212122212121222122211211112112121221211112221211111111221211111111111111111111", "positions_angstrom": [[0.484, 6.179, 15.088], [3.498, 5.933, 11.079], [2.245, 6.961, 6.206], [9.739, 0.756, 5.419], [2.686, 8.267, 12.102], [6.357, 0.116, 10.789], [4.377, 3.445, 6.987], [8.325, 4.834, 6.768], [2.793, 5.748, 7.134], [3.972, 4.904, 6.355], [1.731, 2.239, 9.057], [9.006, 8.667, 5.747], [3.804, 9.276, 11.433], [7.169, 0.296, 13.274], [6.05, 4.673, 8.995], [7.34, 9.935, 11.938], [5.438, 9.182, 6.824], [8.047, 7.608, 6.544], [8.058, 1.578, 7.19], [2.245, 2.22, 11.688], [4.494, 8.168, 10.45], [2.16, 9.079, 7.956], [0.265, 2.458, 6.996], [9.608, 6.411, 8.778], [4.755, 3.789, 8.548], [6.772, 3.888, 10.201], [6.788, 5.835, 11.914], [10.329, 10.342, 11.244], [3.973, 8.956, 6.148], [1.217, 3.842, 14.154], [6.451, 1.424, 7.068], [6.183, 3.367, 12.714], [2.622, 6.006, 13.589], [10.213, 9.863, 7.626], [9.956, 4.915, 11.357], [0.483, 3.938, 10.593], [1.187, 9.284, 5.549], [5.648, 6.145, 9.451], [3.409, 6.819, 12.463], [9.506, 5.06, 7.88], [9.4, 6.028, 10.313], [1.122, 5.418, 13.814], [5.422, 9.258, 8.467], [1.712, 4.614, 7.606], [3.032, 2.526, 6.874], [6.487, 8.022, 6.417], [5.645, 2.652, 6.356], [4.192, 6.702, 9.809], [9.346, 2.083, 6.33], [3.34, 6.514, 8.447], [2.411, 8.58, 6.421], [6.914, 4.845, 7.614], [3.528, 1.194, 18.461], [8.411, 7.38, 8.153], [0.616, 9.482, 10.089], [10.401, 1.412, 10.783], [1.124, 2.448, 10.553], [0.404, 7.352, 8.55], [8.251, 6.157, 5.831], [1.647, 2.975, 7.628], [6.047, 0.08, 6.264], [6.483, 7.07, 12.893], [5.942, 1.275, 8.601], [7.104, 4.268, 11.782], [10.173, 9.781, 6.005], [5.417, 10.502, 9.481], [8.738, 3.546, 5.846], [3.933, 0.056, 10.29], [0.667, 8.96, 8.57], [4.855, 7.107, 13.122], [0.463, 10.209, 12.698], [4.363, 10.06, 12.743], [5.643, 9.152, 15.909], [2.092, 4.111, 22.747], [9.089, 4.105, 22.753], [0.34, -0.03, 22.456], [0.345, 6.694, 23.848], [8.866, 5.106, 18.965], [3.691, 1.769, 14.123], [7.343, 5.22, 22.468], [2.037, 0.022, 19.023], [7.343, -0.029, 22.462], [5.594, 5.551, 24.28], [0.324, 2.691, 22.264], [3.841, 1.442, 23.848], [8.896, 5.585, 17.062], [2.09, 0.302, 24.265], [6.997, 6.334, 19.048], [5.588, 2.739, 24.233], [2.066, 6.586, 20.459], [2.1, 7.994, 24.212], [3.859, 7.944, 22.26], [0.336, 1.443, 23.847], [2.106, 3.845, 20.485], [3.85, 6.696, 23.848], [2.194, 4.429, 16.899], [9.095, 7.992, 24.225], [7.365, 3.717, 18.657], [2.096, 5.555, 24.271], [2.083, 2.741, 24.214], [5.595, 9.356, 22.744], [2.212, 5.141, 18.82], [9.091, 0.296, 24.273], [3.844, -0.029, 22.454], [5.6, 7.993, 24.223], [0.308, 2.545, 20.132], [7.304, 2.454, 20.21], [5.594, 4.106, 22.756], [5.606, 4.987, 16.718], [3.858, 2.401, 20.121], [2.037, 9.155, 20.623], [4.354, -0.149, 14.895], [5.586, 0.296, 24.271], [0.408, 9.186, 18.499], [2.048, 1.342, 20.536], [7.339, 1.442, 23.855], [5.595, 8.695, 20.485], [9.09, 9.356, 22.746], [5.204, 1.236, 16.137], [9.098, 5.549, 24.277], [3.849, 2.692, 22.267], [0.177, 4.05, 18.711], [3.847, 5.218, 22.463], [7.506, 7.924, 20.159], [9.004, 1.326, 20.237], [5.665, 1.328, 20.058], [5.6, 3.874, 20.623], [9.082, 2.74, 24.231], [7.337, 2.689, 22.27], [2.093, 9.36, 22.74], [9.152, 9.182, 20.564], [0.341, 5.217, 22.462], [3.704, 7.859, 20.108], [2.499, 9.964, 15.425], [0.472, 7.73, 20.022], [9.052, 3.832, 20.668], [7.259, 6.917, 14.263], [9.256, 6.666, 20.166], [5.599, 4.9, 18.663], [7.617, 8.949, 18.482], [0.339, 7.942, 22.262], [7.347, 6.696, 23.855], [9.176, -0.085, 18.772], [7.349, 7.941, 22.265], [8.783, 9.902, 11.228], [9.206, 9.092, 16.132], [8.716, 4.076, 11.981], [10.504, 4.034, 16.243], [7.819, 0.954, 17.766], [3.444, 9.028, 18.522], [10.016, 1.866, 15.345], [4.577, 1.918, 12.036], [0.243, 5.731, 12.493], [7.313, 7.306, 16.395], [0.388, 1.216, 18.535], [1.322, 1.388, 13.921], [3.959, 3.697, 18.571], [4.107, 3.377, 16.022], [8.162, 0.57, 15.397], [4.084, 6.258, 18.97], [0.931, 6.676, 18.228], [6.866, 8.411, 12.091], [0.792, 8.189, 16.276], [5.536, -0.124, 18.064]]}, "notes_on_the_results": {"known_limit": "Where our DFT code holds a lanthanide's 4f shell in the core, it uses pslibrary's PAW files with an added f projector. That projector was set by agreement with VASP, so a repeat in VASP isn't wholly independent. "}, "run_times": ["melt and quench of 2 cells with the learned potential PET-MAD, 64 runs (164 atoms): 2,612 to 6,873 s each on 4 vCPUs (AMD EPYC, Intel Xeon).", "r²SCAN relaxation in our DFT code, 126 runs (164 atoms): 172 to 1,145 s each on 16 vCPUs (AMD EPYC, Intel Xeon).", "HSE06 single point in our DFT code, 4 runs (164 atoms): 485 to 807 s each on 16 vCPUs (AMD EPYC, Intel Xeon)."]}